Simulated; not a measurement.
{"formula": "CdSe", "space_group": "P6_3mc", "property": "surface energy and band edges", "of": {"face": "(1 0 -1 1)", "terminations": ["half a plane of Cd, with Se at 0.68 Å beneath it as cut", "half a plane of Cd, with Se at 0.83 Å and Se at 1.13 Å beneath it as cut"]}, "method": {"name": "r²SCAN+rVV10 on a slab", "program": "dft"}, "notes": ["The cut leaves half of one plane on each side, and a face that ends in a whole plane can have very different values.", "The cut breaks 8.0 Cd–Se (2.64 Å) bonds per nm², for the two new faces together.", "The slab's two sides differ, so its energy and stress are their means, and any pair of numbers is in the order of the terminations.", "The slab is bare and stoichiometric. A learned potential (PET-OMat) chose its cut.", "The remaining notes are on the crystal's structure and ground state.", "A crystal with this formula and space group has been made, but this one began from another, predicted structure, and needn't have the same arrangement of atoms."], "caution": "Some of these results are doubtful; see the notes after them.", "structure": {"cell": {"a": 4.316, "c": 14.081}, "sites": [["Cd", "2a", 0, 0, 0], ["Cd", "2b", "1/3", "2/3", 0.2501], ["Se", "2a", 0, 0, 0.1877], ["Se", "2b", "1/3", "2/3", 0.4379]], "relaxed_in": "r²SCAN+rVV10", "starting_structure": "a calculated one from the Open Quantum Materials Database", "slab": {"atoms": 80, "thickness_A": 18.1, "surface_cell": {"a": 8.63, "b": 14.73, "gamma": 81.6}}}, "values": {"mean_surface_energy_J_per_m2": null, "ionisation_energy_eV": null, "electron_affinity_eV": null}, "ground_state": {"method": "r²SCAN+rVV10", "program": "dft", "energy_above_hull_meV_per_atom": 0, "magnetic_order": "none"}, "notes_on_the_results": {"notes": ["As cut, the slab seems to have an electric field inside, from a polar cut or from charge that passes between its sides, and it wasn't relaxed. Another termination of this face needn't have one. Such a field tilts a slab's levels, and makes its energy depend on its thickness. So its figures are unreliable, and none is given as a value.", "The remaining notes are on the crystal's structure and ground state.", "At its size, the gap in r²SCAN+rVV10 is typically 20 to 40% too narrow, by our tests, and can be under half the real one."], "on_the_method": {"known_error": "None applies, since it gives no value."}}, "run_times": {"this_property": ["The learned potential PET-OMat, first guess at the structure, which DFT may not use (8 atoms): 6 s on 4 vCPUs (AMD EPYC).", "The learned potential PET-OMat, screening and relaxations of candidate slabs, 3 runs (at most 128 atoms): from 45 s (1 face) to 3.6 min (14 faces) on 16 vCPUs, summing to 5.4 min.", "r²SCAN+rVV10 relaxation in a fixed cell, 9 runs (cell with vacuum): from 36 s (24 atoms, 8 k-points, 5 steps) to 1.9 min (40 atoms, 27 k-points, 2 steps) on 16 vCPUs (AMD EPYC), summing to 11 min.", "r²SCAN+rVV10 single point, 13 runs: from 27 s (24 atoms, 10 k-points, cell with vacuum) to 7.6 min (80 atoms, 28 k-points, cell with vacuum) on 16 vCPUs (AMD EPYC), summing to 24 min.", "r²SCAN+rVV10 single point, 9 runs: from 20 s (8 atoms, 72 k-points) to 94 s (24 atoms, 10 k-points, cell with vacuum) on 4 vCPUs (AMD EPYC), summing to 6.6 min.", "r²SCAN+rVV10 single point with band energies, 4 runs (cell with vacuum): from 1.7 min (40 atoms, 10 k-points, bands at 21 k-points) to 5.4 min (40 atoms, 52 k-points, bands at 24 k-points) on 16 vCPUs (AMD EPYC), summing to 12 min.", "r²SCAN+rVV10 single point with band energies, 2 runs (8 atoms, bands at 1 k-point): 12 s (98 k-points) and 13 s (50 k-points) on 4 vCPUs (AMD EPYC).", "HSE06 single point (8 atoms, 98 k-points): 25 s on 16 vCPUs (AMD EPYC).", "HSE06 single point, 4 runs (cell with vacuum): from 5.5 min (24 atoms, 3 k-points) to 29 min (24 atoms, 10 k-points) on 16 vCPUs (AMD EPYC), summing to 58 min.", "Together these used 30 vCPU-hours.", "These runs were for 5 cuts of its faces together."]}}